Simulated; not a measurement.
{"formula": "CaPdF5", "space_group": "C2/c", "property": "relaxed structure and formation energy", "method": {"name": "r²SCAN", "program": "dft", "known_error": "On oxides and halides in our tests, it missed measured formation enthalpies by 0.07 eV per atom and volumes by 1% on average. Its competing phases and elements may have used any of our builds. Put on one zero, their energies agreed within 0.13 meV per atom in nine of ten, but about one magnetic run in fifty ended in another state."}, "notes": ["The hull is built from a list of measured and predicted phases of these elements, in the same method. Most of those were relaxed by a learned potential and then loosely by DFT, which in a few left the potential's cell as it was.", "In our tests the cohesive energies of 22 transition metals missed by 0.4 eV per atom on average, and a compound carries its elements' errors in proportion.", "A label such as F1 counts that element's sites, in the structure's order.", "The formation energy is relative to fcc Ca, fcc Pd (ferromagnetic in r²SCAN, unlike the real metal; the moments lower that metal by about 10 meV per Pd atom) and F₂ molecules.", "Our list of phases has no other structure of this formula, so none was compared.", "r²SCAN can choose the wrong magnetic order, or give one to a crystal that really has none."], "caution": "Some of these results are doubtful; see the notes after them.", "values": {"formation_energy_eV_per_atom": -2.643, "energy_above_hull_meV_per_atom": 23, "cohesive_energy_eV_per_atom": 4.15, "band_gap_eV": 1.03, "gap_is_direct": false, "least_direct_gap_eV": 1.24, "density_g_per_cm3": 3.72, "volume_Å3_per_atom": 15.39, "magnetic_order": "antiferromagnetic", "kind_of_order_is_decided_in_this_method": true, "net_moment_μB_per_formula_unit": 0.0, "dimensions_of_bonding": 3, "is_polar": false, "nearest_neighbours_Å": {"Pd–F": 1.93, "Ca–F": 2.2}, "neighbours": {"Ca": "7 F at 2.20 to 2.49 Å [distorted CaF₇ pentagonal bipyramid]", "Pd": "6 F (2 at 1.93, 2 at 1.98 and 2 at 2.12 Å) [PdF₆ octahedron, angles 80 to 100°]", "F1": "2 Pd at 2.12 Å and 1 Ca at 2.32 Å", "F2": "1 Pd at 1.98 Å and 2 Ca at 2.34 and 2.49 Å", "F3": "1 Pd at 1.93 Å and 1 Ca at 2.20 Å"}, "shortest_distances_of_other_pairs_Å": {"Ca–Pd": 3.57}, "lowest_mixture_of_other_formulas": [{"formula": "PdF3", "space_group": "R-3", "share_of_atoms": 0.571, "formation_energy_eV_per_atom": -1.483, "structure_is_from": "our own calculations"}, {"formula": "CaF2", "space_group": "Fm-3m", "share_of_atoms": 0.429, "formation_energy_eV_per_atom": -4.245, "structure_is_from": "the Materials Project"}], "energy_above_that_mixture_meV_per_atom": 23}, "structure": {"cell": {"a": 9.207, "b": 6.43, "c": 8.121, "beta": 116.32}, "sites": [["Ca", "4e", 0, 0.4574, 0.25], ["Pd", "4a", 0, 0, 0], ["F", "4e", 0, 0.0972, 0.25], ["F", "8f", 0.0082, 0.3055, 0.972], ["F", "8f", 0.2338, 0.0145, 0.6202]], "relaxed_in": "r²SCAN", "before_relaxation": {"source": "a guess, made by putting other elements into another crystal's structure, and relaxing or resizing it with learned potentials", "space_group": "C2/c", "cell": {"a": 9.181, "b": 6.307, "c": 8.194, "beta": 116.33}, "sites": [["Ca", "4e", 0, 0.4524, 0.25], ["Pd", "4a", 0, 0, 0], ["F", "4e", 0, 0.0743, 0.25], ["F", "8f", 0.0247, 0.3067, 0.9804], ["F", "8f", 0.2333, 0.0428, 0.6244]]}}, "notes_on_the_results": {"notes": ["A learned potential took the relaxation's first steps, and DFT finished it. Its relaxation looked for no distortion of lower symmetry, except any that an order of spins or orbitals brings. A separate calculation of its harmonic phonons, in the same method, gave an imaginary mode. That may mean that the crystal would distort at 0 K, but in a metal or a magnet it can also be only an error of that calculation. These values are for the structure as given.", "Through its 7 F, Ca shares edges with 2 Ca and 2 Pd, and corners with 4 Pd. Through its 6 F, Pd shares edges with 2 Ca, and corners with 4 Ca and 2 Pd (Pd–F–Pd 146°).", "The band gap is indirect, from the zone-boundary point k = (0.5, 0.5, −0.5) to the zone-boundary point k = (1, 0, 0). The least direct gap lies at a point near k = (0.8, 0, −0.52). Here k is in the reciprocal axes of the conventional cell.", "Without a U, the gap in r²SCAN of a compound with moments on an open d shell can be several times too narrow."]}, "run_times": {"relaxation_and_ground_state": ["The learned potential PET-MAD, first guess at the structure, which DFT may not use (14 atoms): 13 s on 4 vCPUs (AMD EPYC).", "r²SCAN single point, 9 runs (14 atoms): from 14 s (144 k-points, light settings) to 17 s (48 k-points, spin-polarised) on 4 vCPUs (AMD EPYC), summing to 2.3 min.", "r²SCAN single point, 20 runs: from 8 s (14 atoms, 144 k-points, spin-polarised, light settings) to 35 s (56 atoms, 40 k-points, spin-polarised, light settings) on 16 vCPUs (AMD EPYC), summing to 5.3 min.", "r²SCAN relaxation, 6 runs (14 atoms): from 10 s (100 k-points, 5 steps) to 30 s (192 k-points, spin-polarised, 6 steps) on 16 vCPUs (AMD EPYC), summing to 2.1 min.", "r²SCAN single point (28 atoms, 72 k-points, spin-polarised, light settings): 65 s on 16 vCPUs (AMD EPYC).", "r²SCAN single point with band energies, 2 runs (14 atoms, 189 k-points, spin-polarised): 31 s (bands at 109 k-points) and 36 s (bands at 190 k-points) on 16 vCPUs (AMD EPYC).", "Together these used 2.7 vCPU-hours."]}}